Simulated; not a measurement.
{"formula": "BiCoSeO6", "space_group": "P-31c", "property": "band gap under pressure", "method": {"name": "r²SCAN+U (U = 2.3 eV on Co), from cells of slightly less and more volume with the shape and atoms relaxed, at 0 K", "program": "dft", "known_error": "In our tests of r²SCAN on nine mostly stiff crystals without moments, the gap's dE/d ln V was on average 1.0 eV from the measured one and its dE/dP 7 meV per GPa, though a soft crystal's error per GPa can be many times that."}, "notes": ["The slopes leave out spin–orbit coupling, which can change them.", "The remaining notes are on the crystal's structure and ground state.", "In a compound of low-spin Fe, Co or Ni without moments, the gap in r²SCAN+U can be too wide as well as too narrow.", "With spin–orbit coupling a gap in r²SCAN+U is usually too narrow, so it needn't be nearer the real one than the gap without."], "caution": "Some of these results are doubtful; see the notes after them.", "structure": {"cell": {"a": 4.902, "c": 10.017}, "sites": [["Bi", "2b", 0, 0, 0], ["Co", "2c", "1/3", "2/3", 0.25], ["Se", "2d", "2/3", "1/3", 0.25], ["O", "12i", 0.0131, 0.3821, 0.6477]], "relaxed_in": "r²SCAN+U (U = 2.3 eV on Co)", "starting_structure": "a guess, made by putting other elements into another crystal's structure, and relaxing or resizing it with learned potentials"}, "values": {"gap_slope_with_pressure_meV_per_GPa": -1.6, "gap_slope_with_log_volume_eV": 0.27, "least_direct_gap_slope_with_log_volume_eV": -0.46, "hydrostatic_bulk_modulus_GPa": 168}, "ground_state": {"method": "r²SCAN+U", "program": "dft", "energy_above_hull_meV_per_atom": 38, "band_gap_eV": 2.2, "band_gap_with_spin_orbit_eV": 2.01, "magnetic_order": "none"}, "notes_on_the_results": {"notes": ["With 2% less and more volume (steps of 0.02 in ln V), and the shape and atoms relaxed, the pressure changes by +3.51 and −3.20 GPa, which is a bulk modulus of 168 GPa. Each 1% of volume changes a by 0.25% and c by 0.50%.", "The r²SCAN+U gap changes by −8 meV when squeezed and by +3 meV when stretched, so dE/d ln V is 0.27 eV and dE/dP is −1.6 meV per GPa. The two sides differ, so that slope is rough.", "The least direct gap changes by +5 meV when squeezed and by −13 meV when stretched, so its dE/d ln V is −0.46 eV and its dE/dP is 2.7 meV per GPa. The two sides differ, so that slope is rough.", "A slope of under 1 eV in the volume is within the method's error, so even its sign is unsure."]}, "run_times": {"this_property": ["r²SCAN+U relaxation in a fixed cell, 5 runs (18 atoms, 256 k-points): from 11 s (1 step) to 18 s (4 steps) on 16 vCPUs (AMD EPYC), summing to 76 s.", "r²SCAN+U single point with band energies, 3 runs (18 atoms, 256 k-points, bands at 28 k-points): 9 to 16 s each on 16 vCPUs (AMD EPYC), summing to 37 s.", "Together these used 30 vCPU-minutes."]}}